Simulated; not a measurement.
{"film": "amorphous In–Ga oxide (In:Ga = 1:2)", "defect": "one H in an oxygen vacancy", "method": "Plane-wave PAW DFT in VASP 6.6.1, with the potentials In_d, Ga_d_GW, Zn, O and H, at 450 eV, in a periodic amorphous cell of about 72 metal atoms, made self-consistent at the one k-point (¼, ¼, ¼). Each run begins with a rough one in PBEsol, which in a charged cell gives a BRMIX warning, as it starts from neutral atoms. Every run is a single point at a structure that r²SCAN relaxed in our DFT code, in a cell that a learned potential had quenched. A defect's structure is a minimum from a search about one site. It needn't be the lowest there, nor its charge the stable one. The cell has one defect for about 100 O, and a uniform background cancels any charge. Its O are matched to the perfect film's by the least movement, which also names any vacant site, and a distance from the defect is from the nearest of that site and its H. r²SCAN and LAK are meta-GGAs, and HSE06 is a screened hybrid. A hyperfine coupling, as ESR or ENDOR sees it, is between the cell's one unpaired electron and a nucleus, with the atoms at rest, scalar relativity and no spin–orbit coupling. It has an isotropic (Fermi contact) part and a dipolar one, and its principal values include both. The core's polarisation is included for O, and left out for the metals. The nuclear g-factors are 5.586 for ¹H, −0.758 for ¹⁷O, 1.231 for ¹¹⁵In, 1.344 for ⁶⁹Ga and 0.350 for ⁶⁷Zn, from PySCF's table. An atom's spin is that within its own sphere, so the atoms' spins add up to less than one, and H's small sphere holds only about 37% of a neutral H atom's. The spread is the share of the atoms over which the spin lies, by the participation ratio of their spins' sizes. The pattern's standard deviation is that in field of all the ESR lines together, resolved splittings included, from the couplings of all the cell's In, Ga and H, taken as those isotopes, over all directions, at a g of 2 and in a much greater field. It isn't one line's width, and where one nucleus gives most of it, ESR may see separate lines. In, Ga and Zn count as bonded to O within 2.65, 2.35 and 2.5 Å, and to H within 2.45, 2.2 and 2.25, and H to O within 1.3.", "film's_making": "The film is modelled by 8 cubic, periodic and stoichiometric cells of 180 atoms, with no surface and no hydrogen of their own. A learned potential cooled each from a melt, at 10 K/ps from 1,900 to 700 K, at no pressure. r²SCAN relaxed the cells to zero pressure, though a cube keeps a shear stress of about 1 GPa, and aged them: it put a vacancy (neutral, and +2) or a proton at each O, or a hydride beside each metal atom, relaxed, undid that and relaxed again, and kept any form that was over 0.04 eV lower with no O–O or metal–metal bond. A wider search can still find lower ones. A sputtered or ALD film isn't made so, and its structure may differ.", "known_errors": "Such a form is almost never the stable one, and many sites have none. Of about 2,100, 99% lay over the mean of the two neighbouring charges in HSE06, and a neutral H atom by 1.7 to 3.2 eV. In eight small radicals in r²SCAN, each element's largest principal values were on average within 3% of those of PySCF with all electrons. In another, whose spin lies in a p orbital of O, r²SCAN's isotropic part there was 50% too large, and HSE06's 4%. At a Zn with spin in its d shell, the core's term that is left out can exceed the isotropic coupling. In six defects' cells in r²SCAN, four k-points moved the largest isotropic coupling by at most 3%, though in three the gap closed, so a larger cell, which wasn't tried, might not hold the electron so. LAK's and HSE06's values are at r²SCAN's structure, and would differ at their own. No second code has repeated a film.", "lab_check": "Against the largest principal values at ten nuclei, of interstitial Zn in ZnSe, H in CaF₂, muonium in MgO and the radicals ZnH, GaO and InO, HSE06's median miss was 5%, with eight within 30%, which passes our bars of 15% and three quarters. r²SCAN's was 5%, and LAK's 6%. But the only Ga and In among them, in GaO and InO, were 46 and 68% too small in HSE06, 30 and 44% in r²SCAN, and 10 and 12% in LAK. We found no measured coupling of a vacancy, or in a film.", "series": "Hyperfine couplings: single H atoms in oxygen vacancies in amorphous In–Ga oxide (In:Ga = 1:2)", "cell": {"name": "cell 8, site 95", "atoms_with_no_defect": "In24 Ga48 O108", "side_Å": 13.18, "film's_density_g/cm³": 5.82}, "charge": "0", "hydrogen_is": "H on metal", "metals_about_the_vacant_site_in_the_perfect_film": "In2Ga", "atoms_within_4_Å_of_the_defect_or_described_below,_by_their_numbers_in_this_cell,_xyz_in_Å": "the vacant site: -0.34 0.25 -0.21; H 179: 0.00 0.00 0.00; In 16: -1.94 0.04 0.60; Ga 41: -0.76 1.02 -1.87; In 17: 1.59 -1.07 0.23; O 124: -0.74 -0.88 -2.59; O 132: 2.37 0.53 1.34; O 102: 0.55 -2.13 1.71; O 87: 2.10 -0.68 -1.80; O 82: -2.17 -2.02 -0.05; O 125: -1.47 -0.04 2.64; Ga 37: 1.70 2.27 1.10; O 134: -0.88 3.11 -1.19; O 86: 1.83 2.37 -0.69; O 95: 0.65 1.58 -2.94; O 144: -2.55 1.97 1.41; Ga 62: -2.02 -2.04 -1.87; O 103: 0.16 3.05 1.72; O 152: -3.78 0.53 -0.29; Ga 39: 0.98 -1.65 -2.87; Ga 46: -0.28 -1.31 3.18; O 176: -2.12 1.75 -3.06; Ga 65: 0.85 3.46 -1.95; In 0: 2.79 1.32 -2.29; In 23: -1.64 3.76 0.78; O 106: 0.93 -3.28 -1.93; O 164: 3.06 -2.53 0.21; In 12: -0.32 2.22 -4.82", "about_this_form": ["A wider search in r²SCAN has since found a lower form at this site and charge.", "In r²SCAN this form's highest filled level lies over the conduction edge or within 0.3 eV of it, so in a larger cell the band may take its electrons."], "electrons": "one more than O²⁻, OH⁻, H⁻ and H₂ need", "spin's_spread": {"r²SCAN": 0.041, "LAK": 0.039, "HSE06": 0.039}, "atom_with_the_most_spin_in_its_sphere": {"r²SCAN": "Ga 41", "LAK": "Ga 41", "HSE06": "Ga 41"}, "nuclei,_which_are_any_H_and_the_atoms_with_the_most_spin_or_contact_density": [{"nucleus": "¹H of atom 179", "neighbours_(and_how_many_O_each_metal_has)": "In at 1.93 Å (4 O), In at 2.03 Å (4 O); nearest O at 2.77 and 2.79 Å", "spin_in_s,_p_and_d": {"r²SCAN": "0.044 0.003 0.000", "LAK": "0.040 0.003 0.000", "HSE06": "0.042 0.003 0.000"}, "isotropic_coupling_MHz": {"r²SCAN": 176, "LAK": 159, "HSE06": 162}, "principal_values_MHz": {"r²SCAN": [167, 170, 192], "LAK": [149, 152, 176], "HSE06": [152, 155, 179]}}, {"nucleus": "⁶⁹Ga of atom 41", "neighbours": "O at 1.86, 1.95, 2.04 and 2.20 Å; nearest metal In at 2.90 Å", "from_the_defect_Å": 1.87, "in_the_perfect_film": "O at 1.82, 1.85, 1.91, 2.12 and 2.16 Å; nearest metal Ga at 2.88 Å", "moved_from_there_Å": 0.15, "spin_in_s,_p_and_d": {"r²SCAN": "0.130 0.084 0.003", "LAK": "0.140 0.091 0.002", "HSE06": "0.134 0.086 0.005"}, "isotropic_coupling_MHz": {"r²SCAN": 2587, "LAK": 2797, "HSE06": 2625}, "principal_values_MHz": {"r²SCAN": [2534, 2535, 2692], "LAK": [2736, 2738, 2917], "HSE06": [2570, 2571, 2734]}}, {"nucleus": "¹¹⁵In of atom 17", "neighbours": "O at 2.07, 2.09, 2.10 and 2.14 Å; H at 1.93 Å; nearest metal Ga at 3.22 Å", "from_the_defect_Å": 1.93, "in_the_perfect_film": "O at 2.08, 2.10, 2.11, 2.13 and 2.21 Å; nearest metal Ga at 3.18 Å", "moved_from_there_Å": 0.2, "spin_in_s,_p_and_d": {"r²SCAN": "0.035 0.028 0.010", "LAK": "0.034 0.030 0.009", "HSE06": "0.039 0.029 0.011"}, "isotropic_coupling_MHz": {"r²SCAN": 1061, "LAK": 974, "HSE06": 1079}, "principal_values_MHz": {"r²SCAN": [1024, 1029, 1130], "LAK": [937, 940, 1046], "HSE06": [1040, 1043, 1153]}}, {"nucleus": "¹¹⁵In of atom 16", "neighbours": "O at 2.09, 2.11, 2.17 and 2.19 Å; H at 2.03 Å; nearest metal Ga at 2.90 Å", "from_the_defect_Å": 1.8, "in_the_perfect_film": "O at 2.07, 2.08, 2.10, 2.14 and 2.21 Å; nearest metal Ga at 2.97 Å", "moved_from_there_Å": 0.34, "spin_in_s,_p_and_d": {"r²SCAN": "0.018 0.021 0.013", "LAK": "0.016 0.023 0.013", "HSE06": "0.023 0.025 0.014"}, "isotropic_coupling_MHz": {"r²SCAN": 581, "LAK": 483, "HSE06": 640}, "principal_values_MHz": {"r²SCAN": [545, 550, 649], "LAK": [442, 449, 557], "HSE06": [599, 604, 715]}}, {"nucleus": "¹⁷O of atom 134", "neighbours_(and_how_many_O_each_metal_has)": "Ga at 1.93 Å (6 O), Ga at 1.97 Å (5 O), Ga at 2.20 Å (4 O), In at 2.21 Å (6 O)", "from_the_defect_Å": 3.07, "in_the_perfect_film": "Ga at 1.92 Å (6 O), Ga at 1.97 Å (5 O), Ga at 2.16 Å (5 O), In at 2.23 Å (6 O)", "moved_from_there_Å": 0.05, "spin_in_s,_p_and_d": {"r²SCAN": "0.005 0.044 0.000", "LAK": "0.006 0.049 0.000", "HSE06": "0.005 0.043 0.000"}, "isotropic_coupling_MHz": {"r²SCAN": -47.2, "LAK": -50.9, "HSE06": -45.3}, "principal_values_MHz": {"r²SCAN": [-38.2, -38.3, -65.2], "LAK": [-41.6, -41.7, -69.4], "HSE06": [-36.4, -36.5, -63.0]}}, {"nucleus": "¹⁷O of atom 124", "neighbours_(and_how_many_O_each_metal_has)": "Ga at 1.86 Å (4 O), Ga at 1.91 Å (4 O), Ga at 2.04 Å (4 O)", "from_the_defect_Å": 2.67, "in_the_perfect_film": "Ga at 1.88 Å (4 O), Ga at 1.92 Å (4 O), Ga at 2.12 Å (5 O), In at 2.53 Å (6 O)", "moved_from_there_Å": 0.17, "spin_in_s,_p_and_d": {"r²SCAN": "0.006 0.033 0.000", "LAK": "0.006 0.037 0.000", "HSE06": "0.006 0.033 0.000"}, "isotropic_coupling_MHz": {"r²SCAN": -54.4, "LAK": -56.3, "HSE06": -52.3}, "principal_values_MHz": {"r²SCAN": [-47.4, -47.7, -68.0], "LAK": [-49.0, -49.4, -70.3], "HSE06": [-45.1, -45.4, -66.3]}}, {"nucleus": "¹¹⁵In of atom 12", "neighbours": "O at 2.12, 2.14, 2.18, 2.21, 2.26 and 2.57 Å; nearest metal Ga at 3.22 Å", "from_the_defect_Å": 5.01, "in_the_perfect_film": "O at 2.10, 2.13, 2.18, 2.19 and 2.26 Å; nearest metal In at 3.27 Å", "moved_from_there_Å": 0.13, "spin_in_s,_p_and_d": {"r²SCAN": "0.003 0.000 0.000", "LAK": "0.003 0.000 0.000", "HSE06": "0.002 0.000 0.000"}, "isotropic_coupling_MHz": {"r²SCAN": 97.2, "LAK": 71.1, "HSE06": 68.6}, "principal_values_MHz": {"r²SCAN": [96.6, 96.7, 98.1], "LAK": [70.6, 70.6, 72.1], "HSE06": [68.1, 68.2, 69.6]}}], "ESR_pattern's_standard_deviation_mT": {"whole": {"r²SCAN": 162.1, "LAK": 158.3, "HSE06": 166.4}, "without_the_nucleus_that_adds_most": {"r²SCAN": 120.0, "LAK": 112.1, "HSE06": 124.1}}, "run_times": ["r²SCAN single point with spin, and hyperfine couplings, in VASP (180 atoms): 1,706 s on 16 vCPUs (Intel Xeon).", "LAK single point with spin, and hyperfine couplings, in VASP (180 atoms): 3,189 s on 16 vCPUs (AMD EPYC).", "HSE06 single point with spin, and hyperfine couplings, in VASP (180 atoms): 4,013 s on 32 vCPUs (AMD EPYC)."]}